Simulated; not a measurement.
{"formula": "AlCl3", "space_group": "C2/m", "property": "spin–orbit splittings at the band edges", "method": {"name": "r²SCAN with spin–orbit coupling", "program": "dft", "known_error": "In our tests on 11 semiconductors with no atom heavier than tellurium, r²SCAN's split-off energies were typically 5% under the measured ones (in Carrier and Wei, arXiv:cond-mat/0403409), while its gaps are usually too narrow, and its spin splittings have had only one test against measurement (Sakano et al., arXiv:1205.3005)."}, "notes": ["The bands, and so the gap, were made self-consistent with spin–orbit coupling, with no atom moved.", "The crystal has an inversion, which with time reversal keeps every level twofold, so no band's spins are split.", "Coordinates of k are in the reciprocal axes of the conventional cell.", "The remaining notes are on the crystal's structure and ground state.", "The gap of a halide in r²SCAN+rVV10 is typically 25 to 35% too narrow, by our tests."], "structure": {"cell": {"a": 5.924, "b": 10.254, "c": 6.12, "beta": 108.36}, "sites": [["Al", "4g", 0, 0.1665, 0], ["Cl", "4i", 0.2165, 0, 0.2294], ["Cl", "8j", 0.2478, 0.1783, 0.7727]], "relaxed_in": "r²SCAN+rVV10", "starting_structure": "a measured one from the Crystallography Open Database"}, "values": {"r²SCAN_gap_without_the_coupling_eV": 5.81, "r²SCAN_gap_with_the_coupling_eV": 5.8, "valence_top_at": "zone-boundary point k = (0, 1, 0)", "conduction_bottom_at": "zone-boundary point k = (0.5, 0.5, −0.5)", "valence_spin_splitting_meV": 0, "valence_spin_splitting_coefficient_α_eV_Å": 0, "conduction_spin_splitting_meV": 0, "conduction_spin_splitting_coefficient_α_eV_Å": 0}, "ground_state": {"method": "r²SCAN+rVV10", "program": "dft", "energy_above_hull_meV_per_atom": 0, "magnetic_order": "none"}, "notes_on_the_results": {"notes": ["Without the coupling, neither edge is a threefold level that lies clear of the other bands, so no split-off energy is given."]}, "run_times": {"this_property": ["r²SCAN single point, 2 runs (8 atoms): 4 s (60 k-points) and 7 s (240 k-points) on 4 vCPUs (Intel Xeon 6975P-C).", "r²SCAN single point with band energies, 2 runs (8 atoms, 60 k-points): 5 s (bands at 12 k-points) and 6 s (bands at 95 k-points) on 4 vCPUs.", "r²SCAN+SOC single point with band energies (8 atoms, 60 k-points, with a search for the band edges over many further k-points): 9 s on 16 vCPUs (AMD EPYC).", "Together these used 3.9 vCPU-minutes."]}}